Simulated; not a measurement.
{"formula": "Y5BiTe5", "space_group": "C2/m", "property": "surface energy and work function", "of": {"face": "(1 0 1)", "termination": "Y5BiTe5, with Y5BiTe5 at 3.07 Å beneath it as cut"}, "method": {"name": "r²SCAN+rVV10 on a slab", "program": "dft", "known_error": "In our r²SCAN tests, work functions were 0.2 eV too low on average and up to 0.7 (37 faces of 16 crystals), and five elements' mean surface energies within 21% of measurement; compounds' are untested."}, "notes": ["The surface stress is rough: in our test on one face of a metal, it went from 0.8 to 1.9 N/m with the mesh and the thickness.", "The cut breaks 7.1 Y–Te (3.03 to 3.13 Å) and 1.8 Y–Bi (3.08 Å) bonds per nm², for the two new faces together.", "The slab is bare and stoichiometric. A learned potential (PET-OMat) chose its cut and starting positions, from which r²SCAN+rVV10 relaxed it. A reconstruction may have been missed, and no other thickness was tried.", "The values leave out spin–orbit coupling."], "values": {"surface_energy_J_per_m2": 0.58, "work_function_eV": 3.45, "tensile_surface_stress_averaged_over_directions_N_per_m": 1.0, "outer_atoms_move_out_from_slab_middle_A": {"Y": {"least": -0.33, "greatest": -0.18}, "Te": {"least": 0.04, "greatest": 0.36}, "Bi": 0.3}}, "structure": {"cell": {"a": 13.718, "b": 6.167, "c": 8.665, "beta": 108.27}, "sites": [["Y", "2a", 0, 0, 0], ["Y", "4i", 0.3347, 0, 0.1717], ["Y", "4i", 0.3351, 0, 0.6639], ["Bi", "2b", 0, 0.5, 0], ["Te", "2d", 0, 0.5, 0.5], ["Te", "4i", 0.1629, 0, 0.3372], ["Te", "4i", 0.1663, 0, 0.83]], "relaxed_in": "r²SCAN+rVV10", "starting_structure": "a calculated one from the Alexandria database", "slab": {"atoms": 44, "thickness_A": 12.3, "surface_cell": {"a": 6.17, "b": 18.38, "gamma": 90.0}}}, "ground_state": {"method": "r²SCAN+rVV10", "program": "dft", "energy_above_hull_meV_per_atom": 8, "magnetic_order": "none"}, "run_times": {"this_property": ["The learned potential PET-OMat, first guess at the structure, which DFT may not use (11 atoms): 8 s on 4 vCPUs (AMD EPYC).", "The learned potential PET-OMat, screening and relaxations of candidate slabs, 3 runs (at most 112 atoms): from 39 s (1 face) to 3.3 min (15 faces) on 16 vCPUs, summing to 4.9 min.", "r²SCAN+rVV10 relaxation in a fixed cell, 4 runs (cell with vacuum): from 42 s (44 atoms, 15 k-points, 4 steps) to 73 s (44 atoms, 20 k-points, 4 steps) on 16 vCPUs (AMD EPYC), summing to 4.0 min.", "r²SCAN+rVV10 single point, 8 runs: from 33 s (22 atoms, 81 k-points, cell with vacuum) to 1.8 min (44 atoms, 40 k-points, cell with vacuum) on 16 vCPUs, summing to 8.3 min.", "Together these used 4.6 vCPU-hours.", "These runs were for 4 cuts of its faces together."]}}